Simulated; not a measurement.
{"material": "amorphous Si₅₆Ca₄₄ oxynitride with 31% N", "family": "silicate glasses and oxynitrides", "design": {"base": "Si", "second": "Ca", "second_percent": 44, "third": null, "third_percent": 0, "fourth": null, "fourth_percent": 0, "nitrogen": 31}, "nominal_atomic_percent": {"Ca": 18.72, "N": 17.81, "O": 39.65, "Si": 23.82}, "method": "One cell of this glass, which learned potentials quenched from the melt and DFT then relaxed. One cell's values scatter about the glass's. Springs kept the hot anions from pairing. So fast a quench leaves more disorder than a real glass has, and the composition may really crystallise or unmix. VASP then calculated the cells in r²SCAN+rVV10 at one k-point, without spin. A learned potential proposes how the ions follow a strain or a field, and directions in which it slides are pinned. That can leave one cell's modulus a fifth too high. The moduli are Voigt's averages, an upper bound. Neighbours are counted within 1.32 times the cation's usual distance to its three nearest anions, and their means are over the cations. The mean bond length averages each kind of bond's median. The formation energy is from the elements' crystals and molecules, with no correction. The electrons' responses are plain r²SCAN's. The spectrum is of independent electrons on a finer mesh, with the empty bands raised by HSE06's shift. Tauc's line is fitted where α is 30,000 to 200,000 per cm, and no gap is given where it ends well below the cells' lowest transitions. The index is at 633 nm, from ε∞ in a finite field, with that spectrum's dispersion.", "check_against_measurements": {"summary": "Against measurements on dense films and bulk glasses of oxides and oxynitrides, this method's mean error, and its root-mean-square error in a change, were: density 1% low and 5% (45 cases); Young's modulus 18% low and 21% (29 cases); index 1% high and 3% (34 cases); dielectric constant κ 3% low and 37% (76 cases); Tauc gap 13% low and 23% (31 cases, and 1 with no value). Over amorphous materials of all sorts, they were 1% high and 2% for 50 bond lengths, and 1% high and 13% for 53 coordination numbers. No formation energy or thermal conductivity was compared.", "properties": {"density": {"bar": "met", "least_change_taken_as_resolved": "12%"}, "Young's modulus": {"bar": "missed, with an error in a change of 21% (23% among films), against a bar of 11% and 64% for predicting no change", "least_change_taken_as_resolved": "26%"}, "refractive index": {"bar": "missed, with an error in a change of 4.1% among films, against a bar of 3.5% and 19% for predicting no change", "least_change_taken_as_resolved": "7%"}, "dielectric constant κ": {"bar": "missed, with an error in a change of 37% (45% among films), against a bar of 15% and 90% for predicting no change", "least_change_taken_as_resolved": "45%"}, "Tauc gap": {"bar": "missed, with an error in a change of 23%, against a bar of 9% and 39% for predicting no change", "least_change_taken_as_resolved": "26%"}, "mean bond length": {"bar": "missed, with an error in a change of 2.7% among films, against a bar of 2% and 22% for predicting no change", "least_change_taken_as_resolved": "4%"}, "mean coordination number": {"bar": "missed, with an error in a change of 13% (15% among films), against a bar of 10% and 69% for predicting no change", "least_change_taken_as_resolved": "17%"}}}, "atoms_in_the_cell": {"Ca": 19, "N": 18, "O": 40, "Si": 24}, "density_g_per_cm3": 2.941, "youngs_modulus_gpa": 111.915, "mean_coordination": 5.047, "mean_bond_length_angstrom": 2.089, "formation_energy_ev_per_atom": -2.608, "static_dielectric_constant": 9.61, "refractive_index": 1.776, "tauc_gap_ev": 5.449, "bulk_modulus_gpa": 85.262, "shear_modulus_gpa": 43.675, "electronic_dielectric_constant": 3.082, "hse06_gap_between_levels_at_gamma_ev": 4.309, "failures": [], "structure_from_the_learned_potential": {"cubic_cell_side_angstrom": 10.982, "positions_angstrom": {"Ca": [[9.707, 5.681, 9.929], [0.997, 0.279, 4.955], [1.314, 8.214, 9.035], [7.624, 3.91, 7.771], [2.986, 3.598, 4.498], [7.361, 0.406, 6.287], [10.485, 1.758, 8.051], [9.939, 0.593, 2.006], [3.585, 5.753, 7.342], [4.365, 0.467, 4.511], [6.102, 10.901, 0.27], [4.599, 2.82, 1.398], [3.829, 8.736, 1.417], [1.391, 3.5, 10.448], [10.793, 3.831, 2.49], [6.591, 4.251, 4.404], [7.114, 7.196, 1.451], [3.64, 0.206, 9.06], [6.783, 7.637, 5.709]], "N": [[3.495, 7.009, 3.509], [9.199, 10.754, 8.077], [1.276, 10.213, 1.561], [3.759, 2.045, 6.217], [10.581, 5.779, 6.654], [10.284, 0.035, 10.681], [1.576, 1.53, 0.695], [0.927, 7.353, 2.348], [1.659, 7.204, 5.16], [2.719, 2.375, 8.826], [3.709, 4.241, 10.655], [8.769, 9.516, 5.702], [1.856, 3.981, 6.637], [6.29, 8.062, 8.266], [9.829, 7.17, 4.782], [4.923, 6.435, 1.174], [7.591, 0.197, 2.257], [9.429, 4.334, 4.339]], "O": [[4.456, 7.906, 5.803], [4.534, 4.456, 3.014], [6.01, 9.102, 1.892], [9.155, 2.357, 6.342], [4.934, 1.815, 10.218], [2.405, 1.29, 3.415], [8.954, 8.062, 8.176], [7.97, 1.184, 10.199], [1.245, 1.253, 6.869], [3.93, 0.192, 1.599], [7.01, 2.61, 1.295], [2.367, 9.279, 3.582], [10.514, 1.829, 3.988], [0.068, 8.639, 6.918], [9.554, 2.621, 0.991], [1.8, 10.276, 9.828], [3.607, 8.66, 8.138], [4.351, 6.642, 9.505], [2.961, 9.685, 5.769], [2.454, 6.724, 0.218], [6.473, 2.552, 6.405], [10.871, 3.991, 8.679], [1.565, 6.066, 8.332], [5.571, 1.953, 3.314], [7.846, 9.585, 10.104], [10.977, 7.52, 10.691], [5.182, 10.501, 6.977], [7.871, 6.96, 10.318], [4.757, 9.263, 10.327], [10.675, 9.521, 3.641], [6.211, 10.044, 4.427], [1.563, 4.896, 3.378], [4.819, 4.519, 5.836], [7.959, 2.245, 3.97], [5.041, 3.702, 8.243], [8.185, 8.675, 3.183], [0.293, 5.159, 0.691], [8.15, 3.809, 9.997], [7.845, 5.59, 6.118], [6.227, 6.403, 3.558]], "Si": [[8.224, 2.617, 0.093], [9.346, 8.727, 4.342], [1.841, 6.439, 3.552], [2.392, 0.642, 1.898], [9.369, 2.701, 4.769], [4.895, 8.161, 9.163], [4.98, 3.104, 6.647], [7.047, 1.693, 2.734], [9.482, 9.325, 7.229], [4.119, 3.051, 9.504], [0.932, 0.03, 10.974], [8.93, 10.82, 9.766], [0.991, 9.016, 2.691], [3.915, 5.886, 10.933], [4.225, 9.278, 6.744], [3.035, 8.21, 4.771], [6.933, 9.819, 3.006], [0.148, 7.248, 5.956], [4.784, 6.054, 2.832], [0.751, 4.863, 7.558], [0.875, 6.674, 0.737], [2.364, 2.426, 7.161], [9.343, 5.592, 5.427], [7.677, 8.131, 9.227]]}}, "structure_relaxed_by_dft": {"cubic_cell_side_angstrom": 10.954, "positions_angstrom": {"Ca": [[9.676, 5.674, 9.905], [0.995, 0.262, 4.954], [1.3, 8.217, 8.999], [7.666, 3.879, 7.738], [2.994, 3.586, 4.489], [7.32, 0.399, 6.261], [10.47, 1.754, 8.041], [9.912, 0.573, 2.008], [3.578, 5.737, 7.323], [4.339, 0.466, 4.484], [6.064, 10.872, 0.273], [4.567, 2.796, 1.411], [3.816, 8.706, 1.412], [1.378, 3.488, 10.417], [10.822, 3.76, 2.479], [6.568, 4.233, 4.394], [7.103, 7.165, 1.453], [3.638, 0.21, 9.007], [6.762, 7.594, 5.662]], "N": [[3.485, 6.984, 3.499], [9.167, 10.74, 8.057], [1.286, 10.184, 1.544], [3.756, 2.03, 6.207], [10.547, 5.759, 6.629], [10.254, 0.041, 10.657], [1.577, 1.532, 0.695], [0.916, 7.332, 2.342], [1.657, 7.186, 5.15], [2.702, 2.367, 8.806], [3.684, 4.224, 10.645], [8.748, 9.506, 5.679], [1.857, 3.976, 6.622], [6.271, 8.043, 8.223], [9.806, 7.155, 4.76], [4.925, 6.423, 1.168], [7.564, 0.201, 2.248], [9.418, 4.323, 4.291]], "O": [[4.458, 7.9, 5.772], [4.526, 4.439, 3.004], [5.979, 9.071, 1.888], [9.156, 2.397, 6.34], [4.915, 1.799, 10.203], [2.391, 1.298, 3.409], [8.943, 8.046, 8.159], [7.934, 1.185, 10.191], [1.239, 1.247, 6.845], [3.937, 0.191, 1.62], [6.985, 2.636, 1.313], [2.376, 9.26, 3.565], [10.492, 1.804, 3.985], [0.073, 8.633, 6.889], [9.525, 2.603, 1.007], [1.801, 10.266, 9.783], [3.592, 8.612, 8.106], [4.346, 6.604, 9.476], [2.947, 9.67, 5.76], [2.457, 6.715, 0.228], [6.469, 2.55, 6.395], [10.836, 3.983, 8.656], [1.558, 6.062, 8.307], [5.552, 1.955, 3.33], [7.808, 9.563, 10.078], [10.953, 7.516, 10.66], [5.159, 10.497, 6.996], [7.846, 6.941, 10.288], [4.734, 9.236, 10.294], [10.65, 9.501, 3.622], [6.182, 10.02, 4.423], [1.573, 4.874, 3.366], [4.807, 4.513, 5.826], [7.937, 2.223, 3.989], [5.018, 3.696, 8.231], [8.154, 8.654, 3.171], [0.287, 5.146, 0.692], [8.134, 3.811, 9.983], [7.82, 5.558, 6.081], [6.215, 6.388, 3.558]], "Si": [[8.195, 2.616, 0.103], [9.32, 8.708, 4.326], [1.832, 6.421, 3.544], [2.39, 0.641, 1.894], [9.353, 2.7, 4.755], [4.879, 8.126, 9.135], [4.973, 3.094, 6.641], [7.026, 1.695, 2.74], [9.453, 9.312, 7.207], [4.101, 3.043, 9.49], [0.933, 0.038, 10.937], [8.897, 10.797, 9.746], [0.997, 8.996, 2.675], [3.91, 5.865, 10.912], [4.217, 9.262, 6.728], [3.037, 8.185, 4.755], [6.905, 9.794, 2.996], [0.145, 7.23, 5.943], [4.775, 6.038, 2.819], [0.743, 4.855, 7.532], [0.876, 6.662, 0.737], [2.36, 2.42, 7.139], [9.323, 5.573, 5.392], [7.651, 8.113, 9.195]]}}, "run_times": ["melt and quench on the learned potential PET-MAD-S 1.6, 6 runs (101 atoms): 4,031 to 4,603 s each on 4 vCPUs (AMD EPYC, Intel Xeon).", "r²SCAN+rVV10 relaxation in VASP, 6 runs (101 atoms): 297 to 1,548 s each on 16 vCPUs (AMD EPYC, Intel Xeon).", "r²SCAN response to a field in VASP, 4 runs (101 atoms): 944 to 1,848 s each on 16 vCPUs (AMD EPYC).", "r²SCAN+rVV10 force constants in VASP, 4 runs (101 atoms): 580 to 1,406 s each on 16 vCPUs (AMD EPYC).", "r²SCAN+rVV10 elastic constants in VASP, 6 runs (101 atoms): 649 to 1,428 s each on 16 vCPUs (AMD EPYC, Intel Xeon).", "HSE06 levels in VASP, 4 runs (101 atoms): 166 to 216 s each on 16 vCPUs (AMD EPYC, Intel Xeon).", "r²SCAN optical spectrum in VASP, 4 runs (101 atoms): 474 to 702 s each on 16 vCPUs (AMD EPYC, Intel Xeon)."]}